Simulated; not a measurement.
{"formula": "Y3Ir2PdAl3", "space_group": "P-62m", "property": "orbital make-up of the electronic states", "method": {"name": "r²SCAN, with Löwdin's projections of the states", "program": "our DFT code", "known_error": "In our tests on 61 crystals, our DFT code and VASP agreed within 0.05 eV on a centre and 1 point on a share nine times in ten, but another choice of orbitals often changes a share by 10 to 60% of itself, and typically moves a centre by 0.1 eV, or by 0.3 for an early metal's d and 0.7 for a metal's p."}, "notes": ["Our DFT code projects the states on free atoms' orbitals, made orthogonal by Löwdin's method, and our own script averages over energy, so counts and shares are approximate.", "A shell's centre is the mean energy of the middle 80% of its filled states, over all its element's atoms, and its marks are the means around their 10% and 90% points. Its count includes its share of the bonds, so a formally empty shell has one too.", "Energies are from the Fermi level, and states are counted down to −12 eV, or −17 for Y 4d and Al 3p. A shell may have gaps between its marks, so its centre is a mean and needn't be a level. Weight in a distant band can pull a mark far out, and the centre too.", "Densities of states are of both spins, and are converged to about 5%, except beside narrow peaks and in dips. Those at the Fermi level are averaged over about 0.1 eV, so beside a steep edge they take in its tail.", "The rest of the states lies in shells that aren't named, such as most elements' outer s, or in no orbital, as between the atoms. Most metals' empty p shells aren't projected on, so their neighbours' counts and shares take in part of that weight.", "The d shell of Y is wide enough to take in part of the neighbours' states, so its weight in the filled states and at the Fermi level can be too high.", "These states are calculated without spin–orbit coupling, which would split Ir 5d."], "structure": {"cell": {"a": 7.062, "c": 4.013}, "sites": [["Y", "3f", 0.4169, 0, 0], ["Ir", "2d", "1/3", "2/3", 0.5], ["Pd", "1a", 0, 0, 0], ["Al", "3g", 0.7543, 0, 0.5]], "relaxed_in": "r²SCAN", "starting_structure": "a calculated one from the Open Quantum Materials Database"}, "values": {"filled_shells": {"Y 4d": {"electrons_per_atom": 2.1, "centre_eV": -2.72, "lower_mark_eV": -5.4, "upper_mark_eV": -0.3}, "Ir 5d": {"electrons_per_atom": 8.2, "centre_eV": -2.72, "lower_mark_eV": -3.8, "upper_mark_eV": -1.4}, "Pd 4d": {"electrons_per_atom": 9.3, "centre_eV": -3.89, "lower_mark_eV": -5.1, "upper_mark_eV": -2.7}, "Al 3p": {"electrons_per_atom": 2.2, "centre_eV": -2.92, "lower_mark_eV": -5.8, "upper_mark_eV": -0.4}}, "states_at_the_fermi_level_per_eV_per_atom": 0.52, "mean_states_per_eV_per_atom_in_ranges_from_the_fermi_level": {"−1.5 to 0 eV": 0.46, "−0.3 to 0 eV": 0.56, "0 to 0.3 eV": 0.61, "0 to 1.5 eV": 0.52}, "shares_at_the_fermi_level_percent": {"Y 4d": 39, "Al 3p": 30, "Ir 5d": 17, "Pd 4d": 3, "the rest": 12}, "states_at_the_fermi_level_per_eV_per_atom_of_its_element": {"Y 4d": 0.61, "Ir 5d": 0.39, "Pd 4d": 0.16, "Al 3p": 0.47}}, "ground_state": {"method": "r²SCAN", "program": "our DFT code", "energy_above_hull_meV_per_atom": 48, "magnetic_order": "none"}, "notes_on_the_results": {"notes": ["Within 1.5 eV of the Fermi level the density of states, per eV and atom and averaged over about 0.1 eV, is highest (0.68) at −0.30 eV. It stays above half of that from −0.88 to +1.48 eV. Within 1.5 eV of the Fermi level it is lowest (0.22) at −1.05 eV."]}, "run_times": {"this_property": ["Our DFT code, r²SCAN single point with density of states (9 atoms, 324 k-points, 1,936-point k-mesh for the density of states): 18 s on 16 vCPUs (AMD EPYC)."]}}